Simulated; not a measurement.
{"material": "amorphous ErYO₃ on GaN", "family": "amorphous insulators on GaN and silicon carbide", "design": {"channel": "GaN", "host": "Y", "guest": "Er", "share": 0.5, "nitrogen": 0}, "what": "one periodic stack of amorphous ErYO₃ and GaN(0001), with two interfaces", "formula": "Er21Ga120Y21H18N120O72", "method": "Quenched from the melt with the learned potential PET-MAD, and partly relaxed in r²SCAN (our DFT code) with the channel's inner planes held. The barriers use this stack's line-up, HSE06 edges for the channel, and dielectric-dependent PBE0 edges for the vibrating glass. The channel is two mirrored halves, whose backs are capped with hydrogen and face each other across a gap.", "check_against_measurements": {"summary": "Barriers for holes were compared with 18 photoemission values from three groups, mostly of simple oxides on GaN. A change of insulator within one group's values was 0.63 eV off, against 1.03 eV for predicting no change, but among the metal oxides alone it was hardly better than predicting no change. Barriers for electrons failed the same check (1.6 eV off, no better than no change), and oxynitrides, the interface's own dipole and the other properties are unchecked.", "properties": {"barrier for holes": {"bar": "missed, with an error in a change of 0.63 eV, where 0.5 was allowed and predicting no change gives 1.03", "least_change_taken_as_resolved": "0.65 eV"}}, "failed": {"barrier for electrons": "an error in a change of 1.63 eV, against a bar of 0.50 and 1.60 for predicting no change"}}, "known_limit": "Against 12 measured cases on GaN and SiC, ten of this method's conduction edges were within about 0.8 eV, as often high as low. MgO's was about 3 eV too low, and that of an oxide of Al and Ti 1.5 eV too high. So a change in the barrier for electrons between insulators was no better than predicting none. Where our DFT code holds a lanthanide's 4f shell in the core, it uses pslibrary's PAW files with an added f projector. That projector was set by agreement with VASP, so a repeat in VASP isn't wholly independent.", "caveats": ["The learned potential treated Er as Y. DFT has Er with its 4f shell in the core, so the edges leave out any 4f levels.", "By our own rule, a cell is partly crystallised if its cations' strongest Bragg peak is over half a perfect crystal's. Glassy ones have 0.15 to 0.4 of it, and some lie between.", "The hybrid's gaps of these glasses can miss those of real films by about 2 eV either way. Silica's is 9.9 eV against a measured 8.9 (Afanas'ev and Stesmans, 2000), and MgO's barriers on GaN are 2.3 eV for holes and 0.1 for electrons, against a measured 1.2 and 2.8 (Supardan and colleagues, 2019)."], "quench_ps": 13.8, "partly_crystallised": false, "strongest_bragg_peak_of_the_cations": 0.218, "barriers_ev": {"electrons": 1.488, "holes": 0.779}, "r2scan_gap_at_one_k_point_ev": 2.317, "largest_force_left_ev_angstrom": 0.108, "structure_from_learned_potential": {"lattice_angstrom": [[9.567, 5.524, 0.0], [-9.567, 5.524, 0.0], [0.0, 0.0, 48.023]], "sites_fractional": [["Ga", 0.005, 0.504, 0.5766], ["Ga", 0.1812, 0.8419, 0.5843], ["Ga", 0.0038, 0.0046, 0.5851], ["Ga", 0.173, 0.3408, 0.5844], ["Ga", 0.3396, 0.6745, 0.5832], ["Ga", 0.3315, 0.1699, 0.5848], ["Ga", 0.5056, 0.5049, 0.5835], ["Ga", 0.6684, 0.8355, 0.5859], ["Ga", 0.5104, 0.0162, 0.5848], ["Ga", 0.6758, 0.339, 0.5847], ["Ga", 0.8451, 0.6749, 0.5849], ["Ga", 0.8385, 0.1689, 0.5861], ["N", 0.1715, 0.671, 0.5699], ["N", 0.3419, 0.0102, 0.5704], ["N", 0.1668, 0.1717, 0.5706], ["N", 0.3398, 0.5067, 0.5704], ["N", 0.5065, 0.8436, 0.5714], ["N", 0.5052, 0.3363, 0.5717], ["N", 0.6747, 0.6716, 0.5715], ["N", 0.8356, 0.0014, 0.5717], ["N", 0.6788, 0.1765, 0.5705], ["N", 0.8389, 0.5066, 0.5704], ["N", 0.0106, 0.8407, 0.5713], ["N", 0.0034, 0.3358, 0.5709], ["Ga", 0.169, 0.6692, 0.529], ["Ga", 0.335, 0.0019, 0.5302], ["Ga", 0.1666, 0.1667, 0.5303], ["Ga", 0.3341, 0.5006, 0.53], ["Ga", 0.5019, 0.8356, 0.5307], ["Ga", 0.5002, 0.3331, 0.5307], ["Ga", 0.6678, 0.6679, 0.5306], ["Ga", 0.8334, 0.9998, 0.5309], ["Ga", 0.6683, 0.1676, 0.5304], ["Ga", 0.8318, 0.5006, 0.5294], ["Ga", 0.0016, 0.8347, 0.5307], ["Ga", 0.9999, 0.331, 0.5296], ["N", 0.0, 0.5, 0.5168], ["N", 0.1667, 0.8333, 0.5168], ["N", 0.0, 0.0, 0.5168], ["N", 0.1667, 0.3333, 0.5168], ["N", 0.3333, 0.6667, 0.5168], ["N", 0.3333, 0.1667, 0.5168], ["N", 0.5, 0.5, 0.5168], ["N", 0.6667, 0.8333, 0.5168], ["N", 0.5, 0.0, 0.5168], ["N", 0.6667, 0.3333, 0.5168], ["N", 0.8333, 0.6667, 0.5168], ["N", 0.8333, 0.1667, 0.5168], ["Ga", 0.0, 0.5, 0.4761], ["Ga", 0.1667, 0.8333, 0.4761], ["Ga", 0.0, 0.0, 0.4761], ["Ga", 0.1667, 0.3333, 0.4761], ["Ga", 0.3333, 0.6667, 0.4761], ["Ga", 0.3333, 0.1667, 0.4761], ["Ga", 0.5, 0.5, 0.4761], ["Ga", 0.6667, 0.8333, 0.4761], ["Ga", 0.5, 0.0, 0.4761], ["Ga", 0.6667, 0.3333, 0.4761], ["Ga", 0.8333, 0.6667, 0.4761], ["Ga", 0.8333, 0.1667, 0.4761], ["N", 0.1667, 0.6667, 0.4628], ["N", 0.3333, 1.0, 0.4628], ["N", 0.1667, 0.1667, 0.4628], ["N", 0.3333, 0.5, 0.4628], ["N", 0.5, 0.8333, 0.4628], ["N", 0.5, 0.3333, 0.4628], ["N", 0.6667, 0.6667, 0.4628], ["N", 0.8333, 1.0, 0.4628], ["N", 0.6667, 0.1667, 0.4628], ["N", 0.8333, 0.5, 0.4628], ["N", 0.0, 0.8333, 0.4628], ["N", 1.0, 0.3333, 0.4628], ["Ga", 0.1667, 0.6667, 0.422], ["Ga", 0.3333, 1.0, 0.422], ["Ga", 0.1667, 0.1667, 0.422], ["Ga", 0.3333, 0.5, 0.422], ["Ga", 0.5, 0.8333, 0.422], ["Ga", 0.5, 0.3333, 0.422], ["Ga", 0.6667, 0.6667, 0.422], ["Ga", 0.8333, 1.0, 0.422], ["Ga", 0.6667, 0.1667, 0.422], ["Ga", 0.8333, 0.5, 0.422], ["Ga", 0.0, 0.8333, 0.422], ["Ga", 1.0, 0.3333, 0.422], ["N", 0.0, 0.5, 0.4087], ["N", 0.1667, 0.8333, 0.4087], ["N", 0.0, 0.0, 0.4087], ["N", 0.1667, 0.3333, 0.4087], ["N", 0.3333, 0.6667, 0.4087], ["N", 0.3333, 0.1667, 0.4087], ["N", 0.5, 0.5, 0.4087], ["N", 0.6667, 0.8333, 0.4087], ["N", 0.5, 0.0, 0.4087], ["N", 0.6667, 0.3333, 0.4087], ["N", 0.8333, 0.6667, 0.4087], ["N", 0.8333, 0.1667, 0.4087], ["Ga", 0.0, 0.5, 0.3679], ["Ga", 0.1667, 0.8333, 0.3679], ["Ga", 0.0, 0.0, 0.3679], ["Ga", 0.1667, 0.3333, 0.3679], ["Ga", 0.3333, 0.6667, 0.3679], ["Ga", 0.3333, 0.1667, 0.3679], ["Ga", 0.5, 0.5, 0.3679], ["Ga", 0.6667, 0.8333, 0.3679], ["Ga", 0.5, 0.0, 0.3679], ["Ga", 0.6667, 0.3333, 0.3679], ["Ga", 0.8333, 0.6667, 0.3679], ["Ga", 0.8333, 0.1667, 0.3679], ["N", 0.1667, 0.6667, 0.3546], ["N", 0.3333, 1.0, 0.3546], ["N", 0.1667, 0.1667, 0.3546], ["N", 0.3333, 0.5, 0.3546], ["N", 0.5, 0.8333, 0.3546], ["N", 0.5, 0.3333, 0.3546], ["N", 0.6667, 0.6667, 0.3546], ["N", 0.8333, 1.0, 0.3546], ["N", 0.6667, 0.1667, 0.3546], ["N", 0.8333, 0.5, 0.3546], ["N", 0.0, 0.8333, 0.3546], ["N", 1.0, 0.3333, 0.3546], ["H", 0.3333, 1.0, 0.3334], ["H", 0.1667, 0.1667, 0.3334], ["H", 0.3333, 0.5, 0.3334], ["H", 0.5, 0.8333, 0.3334], ["H", 0.6667, 0.6667, 0.3334], ["H", 0.6667, 0.1667, 0.3334], ["H", 0.8333, 0.5, 0.3334], ["H", 0.0, 0.8333, 0.3334], ["H", 1.0, 0.3333, 0.3334], ["Ga", 0.9966, 0.4991, 0.0084], ["Ga", 0.1651, 0.8339, 0.0015], ["Ga", 0.9954, 0.9974, 0.9998], ["Ga", 0.1653, 0.3349, 0.9995], ["Ga", 0.3341, 0.662, 0.9977], ["Ga", 0.3299, 0.1626, 0.0008], ["Ga", 0.5006, 0.4909, 0.9985], ["Ga", 0.664, 0.8271, 0.0007], ["Ga", 0.4924, 0.9929, 0.999], ["Ga", 0.6587, 0.3224, 0.9985], ["Ga", 0.8266, 0.6611, 0.9996], ["Ga", 0.8235, 0.1587, 0.9996], ["N", 0.1677, 0.6643, 0.0132], ["N", 0.3298, 0.9971, 0.0146], ["N", 0.1614, 0.1659, 0.013], ["N", 0.3341, 0.4974, 0.0123], ["N", 0.496, 0.828, 0.0129], ["N", 0.4981, 0.3276, 0.0138], ["N", 0.6629, 0.66, 0.0138], ["N", 0.83, 0.997, 0.0135], ["N", 0.6599, 0.1593, 0.0133], ["N", 0.8263, 0.4934, 0.0133], ["N", 0.9942, 0.8293, 0.0132], ["N", 0.9945, 0.3294, 0.0131], ["Ga", 0.1698, 0.6686, 0.0548], ["Ga", 0.334, 0.0006, 0.0545], ["Ga", 0.1662, 0.1664, 0.0538], ["Ga", 0.3344, 0.5002, 0.0533], ["Ga", 0.4996, 0.8331, 0.0536], ["Ga", 0.4999, 0.3331, 0.054], ["Ga", 0.6657, 0.6656, 0.054], ["Ga", 0.833, 0.9994, 0.054], ["Ga", 0.6654, 0.1656, 0.0537], ["Ga", 0.8297, 0.4991, 0.0548], ["Ga", 0.9989, 0.8331, 0.0539], ["Ga", 0.9994, 0.3304, 0.0548], ["N", 0.0, 0.5, 0.0674], ["N", 0.1667, 0.8333, 0.0674], ["N", 0.0, 0.0, 0.0674], ["N", 0.1667, 0.3333, 0.0674], ["N", 0.3333, 0.6667, 0.0674], ["N", 0.3333, 0.1667, 0.0674], ["N", 0.5, 0.5, 0.0674], ["N", 0.6667, 0.8333, 0.0674], ["N", 0.5, 0.0, 0.0674], ["N", 0.6667, 0.3333, 0.0674], ["N", 0.8333, 0.6667, 0.0674], ["N", 0.8333, 0.1667, 0.0674], ["Ga", 0.0, 0.5, 0.1082], ["Ga", 0.1667, 0.8333, 0.1082], ["Ga", 0.0, 0.0, 0.1082], ["Ga", 0.1667, 0.3333, 0.1082], ["Ga", 0.3333, 0.6667, 0.1082], ["Ga", 0.3333, 0.1667, 0.1082], ["Ga", 0.5, 0.5, 0.1082], ["Ga", 0.6667, 0.8333, 0.1082], ["Ga", 0.5, 0.0, 0.1082], ["Ga", 0.6667, 0.3333, 0.1082], ["Ga", 0.8333, 0.6667, 0.1082], ["Ga", 0.8333, 0.1667, 0.1082], ["N", 0.1667, 0.6667, 0.1215], ["N", 0.3333, 1.0, 0.1215], ["N", 0.1667, 0.1667, 0.1215], ["N", 0.3333, 0.5, 0.1215], ["N", 0.5, 0.8333, 0.1215], ["N", 0.5, 0.3333, 0.1215], ["N", 0.6667, 0.6667, 0.1215], ["N", 0.8333, 1.0, 0.1215], ["N", 0.6667, 0.1667, 0.1215], ["N", 0.8333, 0.5, 0.1215], ["N", 0.0, 0.8333, 0.1215], ["N", 1.0, 0.3333, 0.1215], ["Ga", 0.1667, 0.6667, 0.1622], ["Ga", 0.3333, 1.0, 0.1622], ["Ga", 0.1667, 0.1667, 0.1622], ["Ga", 0.3333, 0.5, 0.1622], ["Ga", 0.5, 0.8333, 0.1622], ["Ga", 0.5, 0.3333, 0.1622], ["Ga", 0.6667, 0.6667, 0.1622], ["Ga", 0.8333, 1.0, 0.1622], ["Ga", 0.6667, 0.1667, 0.1622], ["Ga", 0.8333, 0.5, 0.1622], ["Ga", 0.0, 0.8333, 0.1622], ["Ga", 1.0, 0.3333, 0.1622], ["N", 0.0, 0.5, 0.1756], ["N", 0.1667, 0.8333, 0.1756], ["N", 0.0, 0.0, 0.1756], ["N", 0.1667, 0.3333, 0.1756], ["N", 0.3333, 0.6667, 0.1756], ["N", 0.3333, 0.1667, 0.1756], ["N", 0.5, 0.5, 0.1756], ["N", 0.6667, 0.8333, 0.1756], ["N", 0.5, 0.0, 0.1756], ["N", 0.6667, 0.3333, 0.1756], ["N", 0.8333, 0.6667, 0.1756], ["N", 0.8333, 0.1667, 0.1756], ["Ga", 0.0, 0.5, 0.2163], ["Ga", 0.1667, 0.8333, 0.2163], ["Ga", 0.0, 0.0, 0.2163], ["Ga", 0.1667, 0.3333, 0.2163], ["Ga", 0.3333, 0.6667, 0.2163], ["Ga", 0.3333, 0.1667, 0.2163], ["Ga", 0.5, 0.5, 0.2163], ["Ga", 0.6667, 0.8333, 0.2163], ["Ga", 0.5, 0.0, 0.2163], ["Ga", 0.6667, 0.3333, 0.2163], ["Ga", 0.8333, 0.6667, 0.2163], ["Ga", 0.8333, 0.1667, 0.2163], ["N", 0.1667, 0.6667, 0.2297], ["N", 0.3333, 1.0, 0.2297], ["N", 0.1667, 0.1667, 0.2297], ["N", 0.3333, 0.5, 0.2297], ["N", 0.5, 0.8333, 0.2297], ["N", 0.5, 0.3333, 0.2297], ["N", 0.6667, 0.6667, 0.2297], ["N", 0.8333, 1.0, 0.2297], ["N", 0.6667, 0.1667, 0.2297], ["N", 0.8333, 0.5, 0.2297], ["N", 0.0, 0.8333, 0.2297], ["N", 1.0, 0.3333, 0.2297], ["H", 0.3333, 1.0, 0.2509], ["H", 0.1667, 0.1667, 0.2509], ["H", 0.3333, 0.5, 0.2509], ["H", 0.5, 0.8333, 0.2509], ["H", 0.6667, 0.6667, 0.2509], ["H", 0.6667, 0.1667, 0.2509], ["H", 0.8333, 0.5, 0.2509], ["H", 0.0, 0.8333, 0.2509], ["H", 1.0, 0.3333, 0.2509], ["O", 0.1095, 0.1258, 0.8573], ["O", 0.4268, 0.9693, 0.9063], ["Y", 0.2974, 0.8089, 0.9354], ["Er", 0.3894, 0.7783, 0.7129], ["O", 0.1617, 0.9247, 0.8295], ["O", 0.487, 0.9985, 0.7292], ["Y", 0.3265, 0.5496, 0.8467], ["Y", 0.6651, 0.3841, 0.7088], ["Er", 0.7095, 0.743, 0.8786], ["Er", 0.0641, 0.8575, 0.6454], ["Er", 0.1643, 0.1802, 0.9394], ["O", 0.7219, 0.0692, 0.8641], ["Y", 0.3525, 0.0622, 0.7011], ["O", 0.4888, 0.6812, 0.7444], ["O", 0.1152, 0.7857, 0.9049], ["O", 0.5209, 0.4857, 0.9607], ["O", 0.6541, 0.3067, 0.9604], ["O", 0.4625, 0.9777, 0.9616], ["O", 0.671, 0.8168, 0.9628], ["O", 0.3206, 0.1616, 0.9631], ["O", 0.3229, 0.8024, 0.7766], ["Er", 0.797, 0.984, 0.9331], ["O", 0.6866, 0.0272, 0.7754], ["O", 0.1523, 0.4424, 0.8768], ["Er", 0.7281, 0.2179, 0.6536], ["Er", 0.6426, 0.39, 0.7785], ["Er", 0.9954, 0.9755, 0.7074], ["O", 0.9024, 0.8912, 0.9069], ["O", 0.9797, 0.1372, 0.6829], ["O", 0.9488, 0.2272, 0.7418], ["O", 0.8708, 0.6835, 0.623], ["O", 0.5374, 0.0576, 0.6221], ["O", 0.5885, 0.551, 0.9027], ["Er", 0.6586, 0.2317, 0.855], ["Y", 0.4694, 0.1428, 0.9342], ["Er", 0.7327, 0.1293, 0.725], ["O", 0.6862, 0.2794, 0.7465], ["O", 0.3397, 0.6864, 0.6209], ["O", 0.9104, 0.1878, 0.8182], ["Y", 0.7009, 0.6632, 0.6479], ["Y", 0.9296, 0.7639, 0.8163], ["Er", 0.8145, 0.9891, 0.6518], ["O", 0.648, 0.5395, 0.7366], ["O", 0.9754, 0.1871, 0.9135], ["O", 0.7237, 0.3229, 0.8123], ["O", 0.3365, 0.6581, 0.9584], ["O", 0.1419, 0.1567, 0.7884], ["O", 0.6576, 0.0137, 0.6747], ["Y", 0.9797, 0.2184, 0.8662], ["Y", 0.6973, 0.9707, 0.8206], ["O", 0.851, 0.1657, 0.6242], ["O", 0.6621, 0.8199, 0.6247], ["Y", 0.0513, 0.5802, 0.8772], ["O", 0.3766, 0.3888, 0.8424], ["O", 0.308, 0.8619, 0.6813], ["O", 0.4453, 0.1863, 0.8518], ["O", 0.1776, 0.3627, 0.6219], ["Y", 0.2735, 0.1675, 0.8234], ["Y", 0.972, 0.3435, 0.9387], ["O", 0.9923, 0.9951, 0.9604], ["Er", 0.149, 0.1957, 0.6505], ["O", 0.2089, 0.5394, 0.8092], ["O", 0.8937, 0.3735, 0.8591], ["O", 0.2181, 0.8499, 0.6212], ["Y", 0.0791, 0.3656, 0.7098], ["Y", 0.7029, 0.7342, 0.7615], ["Er", 0.2829, 0.5834, 0.7653], ["O", 0.4583, 0.6857, 0.6795], ["O", 0.835, 0.3191, 0.6942], ["O", 0.6054, 0.2979, 0.8998], ["O", 0.492, 0.9637, 0.825], ["Y", 0.49, 0.0252, 0.7759], ["Y", 0.3492, 0.5343, 0.6455], ["Y", 0.505, 0.3158, 0.6428], ["O", 0.5087, 0.5072, 0.6225], ["O", 0.281, 0.1503, 0.9071], ["O", 0.8683, 0.8301, 0.6728], ["Er", 0.7148, 0.4711, 0.9307], ["O", 0.2568, 0.3821, 0.6799], ["O", 0.1491, 0.3471, 0.9612], ["O", 0.607, 0.8277, 0.9074], ["O", 0.1933, 0.5871, 0.7248], ["O", 0.2636, 0.3942, 0.7412], ["O", 0.4379, 0.2852, 0.7191], ["O", 0.0264, 0.6287, 0.8288], ["O", 0.8934, 0.7614, 0.859], ["Er", 0.4316, 0.3222, 0.881], ["O", 0.5918, 0.4881, 0.6759], ["O", 0.7686, 0.6116, 0.7889], ["O", 0.312, 0.1855, 0.6225], ["O", 0.9261, 0.4954, 0.9191], ["O", 0.159, 0.8261, 0.9638], ["Er", 0.5011, 0.8931, 0.8737], ["O", 0.8497, 0.9227, 0.741], ["Y", 0.5122, 0.6465, 0.9386], ["Er", 0.99, 0.8077, 0.9388], ["Er", 0.2539, 0.7879, 0.8204], ["O", 0.1809, 0.0227, 0.7309], ["O", 0.1724, 0.0336, 0.6738], ["Er", 0.4344, 0.8738, 0.6466], ["Y", 0.0969, 0.9416, 0.8752], ["O", 0.2859, 0.7246, 0.8626], ["O", 0.5468, 0.2098, 0.6759], ["O", 0.5636, 0.7521, 0.8484], ["O", 0.0038, 0.0023, 0.6241], ["O", 0.8286, 0.6423, 0.9615], ["O", 0.6946, 0.3574, 0.6229], ["Er", 0.4499, 0.5001, 0.712], ["Er", 0.2827, 0.2123, 0.7538], ["O", 0.8178, 0.8802, 0.8007], ["Y", 0.9312, 0.0908, 0.7769], ["Y", 0.9469, 0.4075, 0.8154], ["O", 0.4276, 0.2012, 0.7846], ["O", 0.8239, 0.1605, 0.9613]]}, "structure_after_r2scan": {"lattice_angstrom": [[9.567, 5.524, 0.0], [-9.567, 5.524, 0.0], [0.0, 0.0, 48.023]], "sites_fractional": [["Ga", 0.0037, 0.5054, 0.5772], ["Ga", 0.1726, 0.8381, 0.5845], ["Ga", 0.0031, 0.004, 0.5847], ["Ga", 0.1692, 0.3381, 0.5846], ["Ga", 0.3381, 0.6762, 0.5836], ["Ga", 0.333, 0.1697, 0.5852], ["Ga", 0.5024, 0.5058, 0.585], ["Ga", 0.6663, 0.8371, 0.5865], ["Ga", 0.5073, 0.013, 0.5857], ["Ga", 0.6746, 0.3381, 0.585], ["Ga", 0.8365, 0.6738, 0.5866], ["Ga", 0.8355, 0.17, 0.5857], ["N", 0.1707, 0.6708, 0.5697], ["N", 0.3383, 0.0069, 0.5713], ["N", 0.1677, 0.1712, 0.571], ["N", 0.3366, 0.5058, 0.5712], ["N", 0.5052, 0.8432, 0.5713], ["N", 0.5048, 0.3385, 0.5723], ["N", 0.6691, 0.6718, 0.572], ["N", 0.8346, 0.0023, 0.572], ["N", 0.6743, 0.1747, 0.5706], ["N", 0.837, 0.508, 0.5712], ["N", 0.0027, 0.8373, 0.5714], ["N", 0.0018, 0.3364, 0.5709], ["Ga", 0.169, 0.6691, 0.5292], ["Ga", 0.3347, 0.0015, 0.5308], ["Ga", 0.1668, 0.1667, 0.5305], ["Ga", 0.3341, 0.5007, 0.5306], ["Ga", 0.5019, 0.8357, 0.5308], ["Ga", 0.5003, 0.3339, 0.5311], ["Ga", 0.667, 0.6679, 0.5311], ["Ga", 0.8331, 0.9997, 0.5311], ["Ga", 0.6675, 0.1672, 0.5305], ["Ga", 0.8317, 0.5012, 0.5299], ["Ga", 0.0, 0.8338, 0.5309], ["Ga", 0.9999, 0.3315, 0.5298], ["N", 0.0, 0.5, 0.5168], ["N", 0.1667, 0.8333, 0.5168], ["N", 0.0, 0.0, 0.5168], ["N", 0.1667, 0.3333, 0.5168], ["N", 0.3333, 0.6667, 0.5168], ["N", 0.3333, 0.1667, 0.5168], ["N", 0.5, 0.5, 0.5168], ["N", 0.6667, 0.8333, 0.5168], ["N", 0.5, 0.0, 0.5168], ["N", 0.6667, 0.3333, 0.5168], ["N", 0.8333, 0.6667, 0.5168], ["N", 0.8333, 0.1667, 0.5168], ["Ga", 0.0, 0.5, 0.4761], ["Ga", 0.1667, 0.8333, 0.4761], ["Ga", 0.0, 0.0, 0.4761], ["Ga", 0.1667, 0.3333, 0.4761], ["Ga", 0.3333, 0.6667, 0.4761], ["Ga", 0.3333, 0.1667, 0.4761], ["Ga", 0.5, 0.5, 0.4761], ["Ga", 0.6667, 0.8333, 0.4761], ["Ga", 0.5, 0.0, 0.4761], ["Ga", 0.6667, 0.3333, 0.4761], ["Ga", 0.8333, 0.6667, 0.4761], ["Ga", 0.8333, 0.1667, 0.4761], ["N", 0.1667, 0.6667, 0.4628], ["N", 0.3333, 1.0, 0.4628], ["N", 0.1667, 0.1667, 0.4628], ["N", 0.3333, 0.5, 0.4628], ["N", 0.5, 0.8333, 0.4628], ["N", 0.5, 0.3333, 0.4628], ["N", 0.6667, 0.6667, 0.4628], ["N", 0.8333, 1.0, 0.4628], ["N", 0.6667, 0.1667, 0.4628], ["N", 0.8333, 0.5, 0.4628], ["N", 0.0, 0.8333, 0.4628], ["N", 1.0, 0.3333, 0.4628], ["Ga", 0.1667, 0.6667, 0.422], ["Ga", 0.3333, 1.0, 0.422], ["Ga", 0.1667, 0.1667, 0.422], ["Ga", 0.3333, 0.5, 0.422], ["Ga", 0.5, 0.8333, 0.422], ["Ga", 0.5, 0.3333, 0.422], ["Ga", 0.6667, 0.6667, 0.422], ["Ga", 0.8333, 1.0, 0.422], ["Ga", 0.6667, 0.1667, 0.422], ["Ga", 0.8333, 0.5, 0.422], ["Ga", 0.0, 0.8333, 0.422], ["Ga", 1.0, 0.3333, 0.422], ["N", 0.0, 0.5, 0.4087], ["N", 0.1667, 0.8333, 0.4087], ["N", 0.0, 0.0, 0.4087], ["N", 0.1667, 0.3333, 0.4087], ["N", 0.3333, 0.6667, 0.4087], ["N", 0.3333, 0.1667, 0.4087], ["N", 0.5, 0.5, 0.4087], ["N", 0.6667, 0.8333, 0.4087], ["N", 0.5, 0.0, 0.4087], ["N", 0.6667, 0.3333, 0.4087], ["N", 0.8333, 0.6667, 0.4087], ["N", 0.8333, 0.1667, 0.4087], ["Ga", 0.0, 0.5, 0.3679], ["Ga", 0.1667, 0.8333, 0.3679], ["Ga", 0.0, 0.0, 0.3679], ["Ga", 0.1667, 0.3333, 0.3679], ["Ga", 0.3333, 0.6667, 0.3679], ["Ga", 0.3333, 0.1667, 0.3679], ["Ga", 0.5, 0.5, 0.3679], ["Ga", 0.6667, 0.8333, 0.3679], ["Ga", 0.5, 0.0, 0.3679], ["Ga", 0.6667, 0.3333, 0.3679], ["Ga", 0.8333, 0.6667, 0.3679], ["Ga", 0.8333, 0.1667, 0.3679], ["N", 0.1667, 0.6667, 0.3546], ["N", 0.3333, 1.0, 0.3546], ["N", 0.1667, 0.1667, 0.3546], ["N", 0.3333, 0.5, 0.3546], ["N", 0.5, 0.8333, 0.3546], ["N", 0.5, 0.3333, 0.3546], ["N", 0.6667, 0.6667, 0.3546], ["N", 0.8333, 1.0, 0.3546], ["N", 0.6667, 0.1667, 0.3546], ["N", 0.8333, 0.5, 0.3546], ["N", 0.0, 0.8333, 0.3546], ["N", 1.0, 0.3333, 0.3546], ["H", 0.3333, 1.0, 0.3334], ["H", 0.1667, 0.1667, 0.3334], ["H", 0.3333, 0.5, 0.3334], ["H", 0.5, 0.8333, 0.3334], ["H", 0.6667, 0.6667, 0.3334], ["H", 0.6667, 0.1667, 0.3334], ["H", 0.8333, 0.5, 0.3334], ["H", 0.0, 0.8333, 0.3334], ["H", 1.0, 0.3333, 0.3334], ["Ga", 0.9972, 0.4985, 0.0079], ["Ga", 0.1653, 0.8325, 0.0011], ["Ga", 0.9959, 0.9956, 0.9989], ["Ga", 0.1654, 0.3333, 0.9986], ["Ga", 0.3348, 0.6616, 0.9975], ["Ga", 0.3297, 0.1615, 0.0001], ["Ga", 0.5011, 0.4903, 0.9983], ["Ga", 0.6647, 0.8266, 0.0002], ["Ga", 0.4924, 0.9926, 0.9986], ["Ga", 0.6591, 0.3219, 0.9979], ["Ga", 0.8268, 0.6596, 0.999], ["Ga", 0.8236, 0.1566, 0.9988], ["N", 0.1686, 0.6636, 0.0131], ["N", 0.3297, 0.9963, 0.0143], ["N", 0.1614, 0.1646, 0.0126], ["N", 0.3337, 0.4961, 0.012], ["N", 0.497, 0.828, 0.0126], ["N", 0.4983, 0.3262, 0.0135], ["N", 0.6637, 0.6596, 0.0136], ["N", 0.8311, 0.9958, 0.0131], ["N", 0.6609, 0.1589, 0.0128], ["N", 0.8265, 0.4924, 0.013], ["N", 0.9945, 0.828, 0.0129], ["N", 0.9947, 0.3281, 0.0126], ["Ga", 0.1699, 0.6687, 0.0546], ["Ga", 0.334, 0.0006, 0.0542], ["Ga", 0.1661, 0.1662, 0.0534], ["Ga", 0.3343, 0.4999, 0.053], ["Ga", 0.4998, 0.8332, 0.0533], ["Ga", 0.4998, 0.3327, 0.0536], ["Ga", 0.6659, 0.6656, 0.0537], ["Ga", 0.8331, 0.9992, 0.0537], ["Ga", 0.6654, 0.1655, 0.0533], ["Ga", 0.8296, 0.499, 0.0545], ["Ga", 0.9988, 0.833, 0.0536], ["Ga", 0.9994, 0.3301, 0.0544], ["N", 0.0, 0.5, 0.0674], ["N", 0.1667, 0.8333, 0.0674], ["N", 0.0, 0.0, 0.0674], ["N", 0.1667, 0.3333, 0.0674], ["N", 0.3333, 0.6667, 0.0674], ["N", 0.3333, 0.1667, 0.0674], ["N", 0.5, 0.5, 0.0674], ["N", 0.6667, 0.8333, 0.0674], ["N", 0.5, 0.0, 0.0674], ["N", 0.6667, 0.3333, 0.0674], ["N", 0.8333, 0.6667, 0.0674], ["N", 0.8333, 0.1667, 0.0674], ["Ga", 0.0, 0.5, 0.1082], ["Ga", 0.1667, 0.8333, 0.1082], ["Ga", 0.0, 0.0, 0.1082], ["Ga", 0.1667, 0.3333, 0.1082], ["Ga", 0.3333, 0.6667, 0.1082], ["Ga", 0.3333, 0.1667, 0.1082], ["Ga", 0.5, 0.5, 0.1082], ["Ga", 0.6667, 0.8333, 0.1082], ["Ga", 0.5, 0.0, 0.1082], ["Ga", 0.6667, 0.3333, 0.1082], ["Ga", 0.8333, 0.6667, 0.1082], ["Ga", 0.8333, 0.1667, 0.1082], ["N", 0.1667, 0.6667, 0.1215], ["N", 0.3333, 1.0, 0.1215], ["N", 0.1667, 0.1667, 0.1215], ["N", 0.3333, 0.5, 0.1215], ["N", 0.5, 0.8333, 0.1215], ["N", 0.5, 0.3333, 0.1215], ["N", 0.6667, 0.6667, 0.1215], ["N", 0.8333, 1.0, 0.1215], ["N", 0.6667, 0.1667, 0.1215], ["N", 0.8333, 0.5, 0.1215], ["N", 0.0, 0.8333, 0.1215], ["N", 1.0, 0.3333, 0.1215], ["Ga", 0.1667, 0.6667, 0.1622], ["Ga", 0.3333, 1.0, 0.1622], ["Ga", 0.1667, 0.1667, 0.1622], ["Ga", 0.3333, 0.5, 0.1622], ["Ga", 0.5, 0.8333, 0.1622], ["Ga", 0.5, 0.3333, 0.1622], ["Ga", 0.6667, 0.6667, 0.1622], ["Ga", 0.8333, 1.0, 0.1622], ["Ga", 0.6667, 0.1667, 0.1622], ["Ga", 0.8333, 0.5, 0.1622], ["Ga", 0.0, 0.8333, 0.1622], ["Ga", 1.0, 0.3333, 0.1622], ["N", 0.0, 0.5, 0.1756], ["N", 0.1667, 0.8333, 0.1756], ["N", 0.0, 0.0, 0.1756], ["N", 0.1667, 0.3333, 0.1756], ["N", 0.3333, 0.6667, 0.1756], ["N", 0.3333, 0.1667, 0.1756], ["N", 0.5, 0.5, 0.1756], ["N", 0.6667, 0.8333, 0.1756], ["N", 0.5, 0.0, 0.1756], ["N", 0.6667, 0.3333, 0.1756], ["N", 0.8333, 0.6667, 0.1756], ["N", 0.8333, 0.1667, 0.1756], ["Ga", 0.0, 0.5, 0.2163], ["Ga", 0.1667, 0.8333, 0.2163], ["Ga", 0.0, 0.0, 0.2163], ["Ga", 0.1667, 0.3333, 0.2163], ["Ga", 0.3333, 0.6667, 0.2163], ["Ga", 0.3333, 0.1667, 0.2163], ["Ga", 0.5, 0.5, 0.2163], ["Ga", 0.6667, 0.8333, 0.2163], ["Ga", 0.5, 0.0, 0.2163], ["Ga", 0.6667, 0.3333, 0.2163], ["Ga", 0.8333, 0.6667, 0.2163], ["Ga", 0.8333, 0.1667, 0.2163], ["N", 0.1667, 0.6667, 0.2297], ["N", 0.3333, 1.0, 0.2297], ["N", 0.1667, 0.1667, 0.2297], ["N", 0.3333, 0.5, 0.2297], ["N", 0.5, 0.8333, 0.2297], ["N", 0.5, 0.3333, 0.2297], ["N", 0.6667, 0.6667, 0.2297], ["N", 0.8333, 1.0, 0.2297], ["N", 0.6667, 0.1667, 0.2297], ["N", 0.8333, 0.5, 0.2297], ["N", 0.0, 0.8333, 0.2297], ["N", 1.0, 0.3333, 0.2297], ["H", 0.3333, 1.0, 0.2509], ["H", 0.1667, 0.1667, 0.2509], ["H", 0.3333, 0.5, 0.2509], ["H", 0.5, 0.8333, 0.2509], ["H", 0.6667, 0.6667, 0.2509], ["H", 0.6667, 0.1667, 0.2509], ["H", 0.8333, 0.5, 0.2509], ["H", 0.0, 0.8333, 0.2509], ["H", 1.0, 0.3333, 0.2509], ["O", 0.1034, 0.1092, 0.8567], ["O", 0.4294, 0.9667, 0.9053], ["Y", 0.2996, 0.8085, 0.935], ["Er", 0.398, 0.7647, 0.7123], ["O", 0.1612, 0.9088, 0.8297], ["O", 0.4912, 0.982, 0.7283], ["Y", 0.3263, 0.5414, 0.8457], ["Y", 0.6577, 0.3648, 0.7101], ["Er", 0.7064, 0.7351, 0.8788], ["Er", 0.0332, 0.8419, 0.6456], ["Er", 0.1631, 0.1744, 0.9386], ["O", 0.7143, 0.0597, 0.8632], ["Y", 0.3442, 0.0423, 0.6992], ["O", 0.4852, 0.66, 0.7438], ["O", 0.1138, 0.7799, 0.9051], ["O", 0.5219, 0.4849, 0.9608], ["O", 0.6553, 0.3063, 0.9597], ["O", 0.46, 0.9782, 0.9614], ["O", 0.6721, 0.8151, 0.9623], ["O", 0.317, 0.1571, 0.9625], ["O", 0.3206, 0.7857, 0.7753], ["Er", 0.7986, 0.9752, 0.9322], ["O", 0.6894, 0.0135, 0.7743], ["O", 0.1481, 0.4323, 0.8751], ["Er", 0.7225, 0.212, 0.6537], ["Er", 0.6379, 0.3691, 0.7793], ["Er", 0.9919, 0.9849, 0.7083], ["O", 0.8962, 0.8772, 0.907], ["O", 0.9949, 0.1461, 0.6794], ["O", 0.9455, 0.1647, 0.7347], ["O", 0.8352, 0.6842, 0.6248], ["O", 0.5367, 0.0466, 0.6231], ["O", 0.5902, 0.5457, 0.9024], ["Er", 0.6595, 0.2248, 0.8562], ["Y", 0.4691, 0.1419, 0.9331], ["Er", 0.7282, 0.1159, 0.7236], ["O", 0.6841, 0.2596, 0.7478], ["O", 0.3443, 0.6924, 0.6214], ["O", 0.9108, 0.1755, 0.8174], ["Y", 0.6735, 0.6751, 0.6542], ["Y", 0.9278, 0.7497, 0.8161], ["Er", 0.8332, 0.0058, 0.6497], ["O", 0.6265, 0.5016, 0.7408], ["O", 0.9735, 0.1757, 0.9126], ["O", 0.7185, 0.3028, 0.8131], ["O", 0.3396, 0.6588, 0.9584], ["O", 0.1378, 0.1318, 0.7877], ["O", 0.6714, 0.0128, 0.6748], ["Y", 0.98, 0.208, 0.8653], ["Y", 0.6946, 0.9611, 0.8202], ["O", 0.8469, 0.1718, 0.6237], ["O", 0.6585, 0.8361, 0.6257], ["Y", 0.0501, 0.5718, 0.8765], ["O", 0.3689, 0.3755, 0.8425], ["O", 0.3329, 0.8521, 0.6805], ["O", 0.4476, 0.1807, 0.8516], ["O", 0.1701, 0.3478, 0.6225], ["Y", 0.2711, 0.1527, 0.8235], ["Y", 0.9675, 0.3325, 0.9374], ["O", 0.9933, 0.9891, 0.9595], ["Er", 0.1659, 0.187, 0.6505], ["O", 0.2109, 0.5328, 0.808], ["O", 0.8898, 0.3623, 0.8592], ["O", 0.1731, 0.8222, 0.6213], ["Y", 0.0844, 0.3435, 0.709], ["Y", 0.6973, 0.7065, 0.763], ["Er", 0.2831, 0.573, 0.7641], ["O", 0.477, 0.6793, 0.6779], ["O", 0.825, 0.302, 0.6952], ["O", 0.6098, 0.2969, 0.8992], ["O", 0.4841, 0.9411, 0.8235], ["Y", 0.4906, 0.0097, 0.7747], ["Y", 0.3275, 0.5253, 0.6454], ["Y", 0.5171, 0.3299, 0.644], ["O", 0.4998, 0.5115, 0.6245], ["O", 0.2893, 0.1596, 0.9069], ["O", 0.86, 0.8431, 0.6742], ["Er", 0.7169, 0.4681, 0.9301], ["O", 0.267, 0.373, 0.68], ["O", 0.1463, 0.3383, 0.9602], ["O", 0.6078, 0.8238, 0.9067], ["O", 0.2015, 0.5736, 0.723], ["O", 0.2557, 0.3738, 0.7416], ["O", 0.4273, 0.2652, 0.7179], ["O", 0.0253, 0.6156, 0.8291], ["O", 0.8867, 0.7494, 0.8586], ["Er", 0.4376, 0.3191, 0.8799], ["O", 0.6011, 0.4873, 0.6793], ["O", 0.7681, 0.5888, 0.7903], ["O", 0.3268, 0.1896, 0.6231], ["O", 0.9231, 0.488, 0.9189], ["O", 0.1564, 0.8192, 0.9634], ["Er", 0.4983, 0.8832, 0.8728], ["O", 0.8572, 0.8809, 0.7428], ["Y", 0.5138, 0.6437, 0.9383], ["Er", 0.9896, 0.8017, 0.9386], ["Er", 0.252, 0.7734, 0.8193], ["O", 0.177, 0.0135, 0.7297], ["O", 0.161, 0.0137, 0.6738], ["Er", 0.4737, 0.8703, 0.6482], ["Y", 0.0897, 0.9253, 0.8743], ["O", 0.2841, 0.7155, 0.8618], ["O", 0.5432, 0.2028, 0.6754], ["O", 0.5599, 0.7411, 0.8492], ["O", 0.0085, 0.0056, 0.6238], ["O", 0.8292, 0.6385, 0.9609], ["O", 0.6948, 0.3505, 0.6232], ["Er", 0.4449, 0.4772, 0.7133], ["Er", 0.2808, 0.1943, 0.7538], ["O", 0.8079, 0.8594, 0.8014], ["Y", 0.9258, 0.0604, 0.776], ["Y", 0.9412, 0.3937, 0.8155], ["O", 0.4252, 0.1852, 0.7839], ["O", 0.8238, 0.1504, 0.9606]]}, "definitions": "The barrier for holes is the channel's valence edge less the insulator's, and that for electrons is the insulator's conduction edge less the channel's. By our own rule, the glass's valence edge passes over one filled level for every 20 anions, which in oxides usually puts it 0.2 to 0.7 eV under the highest, and with nitrogen can put it further. Its conduction edge passes over up to as many empty levels that are spread over fewer than ten atoms.", "run_times": ["r²SCAN and HSE06 on the channel's crystal in our DFT code (4 atoms): 11 s on 16 vCPUs (Intel Xeon).", "melt, quench and vibrations of the glass with PET-MAD, 6 runs (100 atoms): 722 to 1,623 s each on 4 vCPUs (Intel Xeon).", "r²SCAN relaxation of the glass in our DFT code, 6 runs (100 atoms): 269 to 690 s each on 16 vCPUs (Intel Xeon).", "levels of the glass in our DFT code, once with HSE06 and twice with dielectric-dependent PBE0, 6 runs (100 atoms): 216 to 736 s each on 16 vCPUs (AMD EPYC, Intel Xeon).", "melt and quench of the insulator on the channel with PET-MAD, 10 runs (282 atoms): 687 to 2,097 s each on 16 vCPUs (AMD EPYC, Intel Xeon).", "r²SCAN relaxation of the stack in our DFT code, 10 runs (372 atoms): 693 to 1,261 s each on 16 vCPUs (Intel Xeon)."]}